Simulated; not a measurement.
{"formula": "K2EuF6", "space_group": "Immm", "property": "electric field gradients and quadrupole couplings", "method": {"name": "r²SCAN", "program": "dft", "known_error": "In our tests on 74 crystals, none a known magnet or with a U, 83 quadrupole couplings lay typically 10% from the measured ones, but small ones can be far off, and in four salts with nearly degenerate d orbitals Fe's Mössbauer splittings were mostly 1.6 to 3 times too large."}, "notes": ["The gradients are for atoms at rest. Vzz is the tensor's principal value of largest size. A coupling is the size of eQVzz/h, for the isotope's tabulated quadrupole moment Q (Stone, IAEA, INDC(NDS)-0833, 2021). A site's number counts its element's sites in the structure's order.", "Spin–orbit coupling is left out, which can move the gradients at and beside Eu. In our tests it moved some heavy elements' by next to nothing, and Bi's in Bi₂Se₃ by over half.", "The gradients are those of the magnetic state, whose order, uneven filling of the orbitals or slight distortion can give a site a gradient or an asymmetry that the structure's symmetry forbids. Where it makes a site's atoms differ, the largest is given. An NQR line leaves out the hyperfine field of that order, which would split it.", "The remaining notes are on the crystal's structure and ground state.", "r²SCAN puts Eu's filled 4f levels too high, which narrows the gap of a compound of divalent Eu or closes it, and its volume can be 5% too small. It also binds trivalent Eu too weakly, by about 0.6 eV for each Eu atom beyond its usual error, in our test against measurement.", "Beside the open 4f shell of trivalent Ce, Eu or Yb, the gap in r²SCAN usually opens at the 4f levels, and was 4 to 8 times too narrow in our tests on five oxides.", "r²SCAN can choose the wrong magnetic order, or give one to a crystal that really has none."], "caution": "The crystal's structure or ground state is in some doubt; see the notes after the results.", "structure": {"cell": {"a": 4.033, "b": 6.112, "c": 12.105}, "sites": [["K", "4i", 0, 0, 0.3354], ["Eu", "2a", 0, 0, 0], ["F", "4h", 0, 0.2986, 0.5], ["F", "8l", 0, 0.2203, 0.1411]], "relaxed_in": "r²SCAN", "starting_structure": "a guess, made by putting other elements into another crystal's structure, and relaxing or resizing it with learned potentials"}, "values": {"sites": {"K": {"Vzz_1e21_V_per_m2": -1.13, "asymmetry": 0.08, "Vzz_axis": "along b", "isotope": "39K", "quadrupole_coupling_size_MHz": 1.65, "highest_NQR_line_MHz": 0.826}, "Eu": {"Vzz_1e21_V_per_m2": null}, "F1": {"Vzz_1e21_V_per_m2": 3.9, "asymmetry": 0.43}, "F2": {"Vzz_1e21_V_per_m2": 9.94, "asymmetry": 0.12}}}, "ground_state": {"method": "r²SCAN", "program": "dft", "energy_above_hull_meV_per_atom": 0, "magnetic_order": "ferromagnetic", "kind_of_order_is_decided_in_this_method": false}, "notes_on_the_results": {"notes": ["In 10²¹ V/m², Vzz comes out as +9.57 (asymmetry 0.60) at Eu. That isn't given as a value, since the f shell isn't half full, and this calculation can't be relied on for which of its orbitals are filled.", "The remaining notes are on the crystal's structure and ground state.", "Learned potentials relaxed some other structures of this formula and put them higher, and DFT didn't calculate them, so one may still be lower.", "Its Eu has a moment of about 6 μB, which marks it as trivalent, or nearly so. The real trivalent ion has no moment in its ground state, since its orbital moment, which is left out here, cancels its spin. r²SCAN also puts its one empty majority-spin 4f level at or just above the Fermi level, which closes any real gap or makes it far too narrow.", "The magnetic order is undecided, since the lowest states are too close to rank with confidence."]}, "run_times": {"this_property": ["r²SCAN single point with electric field gradients (9 atoms, 324 k-points, spin-polarised): 1.7 min on 4 vCPUs (Intel Xeon)."]}}